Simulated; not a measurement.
{"formula": "Er(IO3)3·2H2O", "space_group": "P-1", "property": "refractive index and optical absorption", "method": {"name": "r²SCAN+rVV10 by independent particles, moved to HSE06's gap, without excitons, local fields, phonons or spin–orbit coupling", "program": "our DFT code", "known_error": "We have no test with 4f electrons held in the core, and in our tests on 54 other crystals with direct gaps over 1.2 eV, it missed the refractive index measured below the gap by 3% on average."}, "notes": ["Local fields would lower the index and the absorption most for light polarised perpendicular to its layers. In our tests on four layered semiconductors, that index less the one within the layers was 0.2 to 0.6 too high, so a large birefringence may be half the real one, and a small one many times too small or of the wrong sign. If p, d or f levels of I form a band edge, spin–orbit coupling mixes them, which can brighten a weak or forbidden transition, though not one that parity forbids, and can shrink the spread between polarisations. The 4f electrons of Er are held in the core, so every transition from or to them is missing, and the real crystal can absorb light below these onsets.", "Coordinates of k are in the reciprocal axes of the conventional cell.", "The remaining notes are on the crystal's structure and ground state.", "Er is calculated as trivalent, with its 4f electrons held in the core, so their moment and levels are left out. Its PAW file is pslibrary's, regenerated with an added f projector that was set by agreement with VASP.", "The gap in r²SCAN+rVV10 is usually too narrow, but the 4f levels that are left out, above all Pr's and Tb's, can really lie inside a wide gap, and make the real one narrower still.", "The ground state's values with spin–orbit coupling are our DFT code's without it, plus the changes that VASP finds in r²SCAN, since our DFT code can't add it with our PAW files that hold 4f electrons in the core."], "caution": "Some of these results are doubtful; see the notes after them.", "structure": {"cell": {"a": 7.245, "b": 7.402, "c": 9.255, "alpha": 79.38, "beta": 84.27, "gamma": 71.41}, "sites": [["Er", "2i", 0.227, 0.1597, 0.176], ["H", "2i", 0.0207, 0.5756, 0.1311], ["H", "2i", 0.1927, 0.5432, 0.2385], ["H", "2i", 0.3722, 0.2606, 0.4325], ["H", "2i", 0.3236, 0.0658, 0.4778], ["I", "2i", 0.1649, 0.7517, 0.4857], ["I", "2i", 0.2351, 0.9015, 0.865], ["I", "2i", 0.4012, 0.3464, 0.8045], ["O", "2i", 0.0774, 0.9756, 0.3514], ["O", "2i", 0.1122, 0.7237, 0.8589], ["O", "2i", 0.1349, 0.4807, 0.1785], ["O", "2i", 0.1908, 0.9178, 0.0605], ["O", "2i", 0.2105, 0.2812, 0.9304], ["O", "2i", 0.2572, 0.4342, 0.6447], ["O", "2i", 0.2852, 0.1916, 0.4136], ["O", "2i", 0.3199, 0.6042, 0.3559], ["O", "2i", 0.34, 0.82, 0.5719], ["O", "2i", 0.4841, 0.7407, 0.8829], ["O", "2i", 0.4942, 0.9015, 0.2293]], "relaxed_in": "r²SCAN+rVV10", "starting_structure": "a calculated one from the Materials Project"}, "values": {"refractive_index_at_long_wavelengths": 1.93, "electronic_permittivity": 3.71, "refractive_index_at_589_nm": 1.97, "refractive_index_at_589_nm_by_polarisation": {"at 35° from b": 1.92, "at 31° from c": 1.98, "at 56° from b": 2.01}, "birefringence_at_long_wavelengths": 0.08, "birefringence_at_589_nm": 0.091, "abbe_number": 32, "onset_of_direct_absorption_at_1_per_μm_eV": 5.26, "onset_above_band_gap_eV": 0.07, "onset_of_direct_absorption_at_10_per_μm_eV": 5.41, "direct_absorption_at_589_nm_per_μm": 0, "efficiency_of_an_ideal_solar_cell_0.5_μm_thick_by_direct_absorption_percent": 0.0}, "ground_state": {"method": "r²SCAN+rVV10", "program": "our DFT code", "energy_above_hull_meV_per_atom": 0, "magnetic_order_without_4f_moments": "none"}, "notes_on_the_results": {"notes": ["Every transition is moved up by 1.04 eV, which makes the least direct gap 5.23 eV, as in HSE06. The band gap in HSE06 is 5.19 eV, and without phonons nothing is absorbed between the two.", "The transition across r²SCAN+rVV10's least direct gap, at a point near k = (0.21, 0.23, 0.26), is weak: its Kane energy 2|p|²/m is 0.13 eV, as a mean over polarisations. The first transition at that point whose mean Kane energy is 1 eV or more lies 1.14 eV higher.", "Some polarisation reaches 1 per μm at 5.23 eV, and at 5.43 eV all of them do, a spread of 0.20 eV. The first polarisation lies at 38° from c and the last along b, 75° apart.", "Up to 12 eV, the mean ε₂, smoothed by 0.1 eV, has a peak of 5.2 at 7.0 eV.", "Spin–orbit coupling, which is left out, narrows the least direct gap by an estimated 0.06 eV, and may move the onsets by as much.", "The onsets share the error of HSE06's gap. In our tests on crystals other than halides to which it gave 4 to 6 eV, HSE06 missed 14 measured band gaps by 0.4 eV on average, nearly always too narrow, and 28 edges of absorption by as much, either way."]}, "run_times": {"this_property": ["Our DFT code, HSE06 single point with band energies (38 atoms, 12 k-points, bands at 9 k-points): 6.8 min on 16 vCPUs (AMD EPYC).", "Our DFT code, r²SCAN+rVV10 single point with independent-particle optics (38 atoms, 48 k-points, 246 bands, k·p interpolation between the k-points): 76 s on 16 vCPUs (AMD EPYC).", "Our DFT code, r²SCAN+rVV10 single point with independent-particle optics (38 atoms, 48 k-points, 1 k-point for the optics, 72 empty bands): 45 s on 16 vCPUs (AMD EPYC).", "Together these used 2.4 vCPU-hours."]}}